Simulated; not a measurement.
{"material": "amorphous SiO₂/largely crystalline HfO₂ with an oxide layer of 50% Lu and 50% Mo", "family": "dipole layers between amorphous silica and largely crystalline hafnia", "design": {"dopant": "Lu", "codopant": "Mo", "share": 50}, "added_cations_1e14_per_cm2": {"Lu": 3.63, "Mo": 3.63}, "method": "Learned potentials made this structure. NEP89 quenched the two films, and PET-MAD relaxed them, and then, with every mass set to 25 u, melted the middle of the stack at 5000 K, held it at 3200 K for 4.5 ps, cooled it to 1400 K in 9 ps and then to 100 K, and relaxed it. r²SCAN at 500 eV (PAW, Γ point, dipole correction) then relaxed it for up to 12 steps, towards 0.12 eV/Å. Atoms tagged 0 stayed where the potentials put them, and those tagged 2 moved as one body. The undoped stacks' and crystalline oxides' values were calculated beforehand in the DFT code, with the same PAW files. A threshold shift is the vacuum step of a blank, which is the same stack with a layer of HfO₂, less this stack's.", "check_against_measurements": "This method missed its check: for six elements, differences between mean shifts were 0.32 V off, where 0.25 was allowed and predicting no change gives 0.44. That supports a large change's direction, and not its size. The other quantities are unchecked. No measured shift was compared for Lu. No measured shift was compared for Mo.", "limits": "There is no silicon channel, gate metal or fixed charge, and the layer was put at the interface by hand. The potentials have no explicit long-range electrostatics. PET-MAD's energies favour large dipoles more than r²SCAN's do, so it probably exaggerates differences between layers. The slab's free faces can set its gap. The melt's height is fixed by an assumed volume for each oxide, which the added thickness mostly repeats.", "note": "This is one small glass. Its step scatters from glass to glass by 0.6 to 1.2 V, depending on the layer, so only the mean of many is a prediction. A state's shares are as the DFT code divides it among the atoms, and another division would give other shares.", "zero_of_the_shifts": "The blank only adds HfO₂ to HfO₂, which should shift nothing, yet its vacuum step lies 0.26 ± 0.05 V from that of the stack with no layer, for an unknown cause. So the zero of these shifts is unsure by about that much, and those from the blank were mostly more negative than the measured ones. This layer's mean shift is negative from the blank and positive from the stack with no layer, so the calculation doesn't show which way it moves a threshold.", "threshold_shift_of_all_cells_V": {"mean": -0.122, "standard_error": 0.081, "cells": 127, "mean_from_the_stack_with_no_layer": 0.147}, "r2SCAN": {"vacuum_step_hafnia_less_silica_eV": -0.525, "slab_gap_eV": 2.491, "highest_filled_state_shares": {"Si": 0.0, "O": 0.95, "Hf": 0.05, "Lu": 0.0, "Mo": 0.0}, "lowest_empty_state_shares": {"Si": 0.02, "O": 0.41, "Hf": 0.0, "Lu": 0.01, "Mo": 0.56}, "threshold_shift_V": -1.258, "largest_force_left_eV_per_angstrom": 0.068, "dopants": {"Lu": {"effective_coordination_number": 5.41, "oxygen_bond_angstrom": 2.219, "share_of_its_oxygens_on_Si": 0.47, "share_of_its_oxygens_on_Hf": 0.41}, "Mo": {"effective_coordination_number": 4.06, "oxygen_bond_angstrom": 1.788, "share_of_its_oxygens_on_Si": 0.11, "share_of_its_oxygens_on_Hf": 0.56}}, "Si_O_Si_bridges": 42, "oxygens_on_one_Si": 12, "O_O_bonds": 0}, "structure_from_the_learned_potentials": {"cell_angstrom": [10.5, 10.5, 30.0], "elements": "Si Si Si O O Si O Si O O O O O Si O Si O Si O O O Si O O Si O O O O O Si Si Si O Si Si O Si O O O O Si O Si O O O O O Si Si O O O Si Si O O O Si O O Si O O O O O O O O O O Hf O Hf Hf Hf O O Hf O O O O O O Hf Hf O Hf Hf O O Hf Hf O O Hf Hf Hf O O O Hf O Hf O Hf Hf O O O O O Hf O O Hf O O O O O O O O O O Hf O O O O O Hf O O Hf O O O Hf Lu O O O O O Mo O O O O O Lu O Mo Mo O O O Mo O Lu Lu O O O", "tags": "01111111100001010101110111110010001100111110011111000000000100001001011121112222112112211221212212122121211122121112112211112121121122212122222111111111111111111111111111", "positions_angstrom": [[6.223, 4.49, 6.57], [7.573, 3.26, 9.11], [2.207, 4.776, 10.463], [3.116, 6.072, 10.098], [8.106, 10.29, 13.096], [10.137, 7.332, 12.743], [0.024, 8.001, 11.287], [2.302, 5.888, 13.227], [3.032, 5.298, 14.483], [4.187, 0.811, 5.919], [7.568, 8.087, 6.021], [6.368, 3.982, 8.098], [7.666, 4.291, 5.822], [7.477, 5.979, 12.11], [9.73, 7.758, 7.502], [3.645, 2.353, 11.231], [4.166, 2.169, 8.113], [7.229, 9.91, 11.789], [9.373, 4.705, 7.756], [1.0, 6.8, 13.424], [0.934, 4.89, 9.495], [1.072, 8.977, 10.517], [4.89, 8.663, 6.374], [1.878, 4.843, 12.045], [6.341, 3.112, 12.036], [7.034, 6.114, 10.536], [9.067, 6.134, 12.377], [7.501, 0.531, 10.655], [3.679, 10.112, 8.213], [10.27, 10.38, 7.23], [7.629, 0.392, 9.054], [9.988, 9.17, 8.244], [6.169, 7.696, 6.83], [6.127, 0.39, 8.395], [6.504, 7.584, 10.04], [3.58, 7.332, 11.01], [9.416, 6.224, 5.473], [9.2, 7.764, 5.967], [9.054, 3.672, 9.75], [3.596, 6.778, 12.56], [10.149, 7.002, 18.763], [4.074, 0.192, 14.485], [9.014, 7.498, 17.665], [8.571, 9.499, 8.921], [10.389, 3.931, 8.769], [7.45, 8.511, 10.986], [8.096, 1.822, 8.448], [6.708, 3.034, 10.472], [2.568, 8.583, 10.92], [9.458, 8.218, 13.907], [9.216, 4.729, 6.126], [3.746, 9.859, 6.593], [6.428, 7.874, 8.453], [5.076, 3.48, 5.964], [2.205, 9.547, 6.052], [0.645, 10.102, 5.896], [0.906, 2.618, 6.227], [0.977, 9.071, 8.864], [0.717, 1.18, 5.425], [5.0, 7.829, 10.546], [3.995, 2.358, 6.493], [5.842, 6.102, 6.532], [2.51, 2.918, 6.101], [4.596, 0.791, 8.876], [4.3, 1.091, 10.438], [0.59, 2.769, 7.847], [10.373, 3.712, 5.55], [5.734, 9.917, 12.422], [10.183, 8.895, 5.201], [4.704, 3.247, 12.05], [2.892, 3.338, 10.204], [6.868, 4.542, 12.639], [9.805, 4.603, 22.976], [8.895, 4.693, 18.314], [8.989, 2.723, 17.64], [6.175, 6.179, 15.828], [1.056, 0.468, 23.269], [6.305, 8.377, 24.366], [2.801, 3.13, 24.369], [6.305, 9.851, 22.977], [3.092, 0.659, 18.948], [9.809, 1.688, 20.574], [6.305, 1.878, 22.784], [1.144, 0.966, 21.126], [4.574, 0.566, 21.136], [4.553, 1.834, 24.742], [1.055, 1.839, 24.742], [2.418, 3.182, 19.341], [6.379, 1.643, 20.53], [9.805, 3.132, 24.369], [2.806, 9.853, 22.983], [0.401, 4.886, 19.086], [6.302, 3.129, 24.368], [4.244, 5.997, 21.076], [1.055, 7.087, 24.742], [9.808, 8.381, 24.371], [7.046, 5.393, 17.539], [2.805, 1.881, 22.783], [7.52, 7.396, 18.378], [4.555, 0.467, 23.268], [4.553, 5.715, 23.262], [4.178, 4.722, 19.472], [6.308, 7.127, 22.78], [5.032, 9.259, 17.451], [8.051, 1.834, 24.74], [9.835, 7.594, 20.811], [2.443, 5.767, 19.067], [2.988, 1.769, 20.699], [8.056, 7.084, 24.735], [1.054, 5.72, 23.266], [6.762, 7.209, 20.504], [1.051, 4.281, 24.795], [2.601, 1.734, 12.352], [7.985, 2.244, 19.287], [6.033, 5.662, 19.3], [4.554, 4.275, 24.79], [6.121, 0.373, 14.106], [1.038, 8.537, 20.939], [9.811, 1.883, 22.785], [2.806, 8.379, 24.369], [7.17, 3.437, 16.819], [0.858, 5.931, 21.026], [1.248, 9.995, 13.74], [4.994, 4.311, 17.59], [8.053, 4.276, 24.791], [5.317, 8.673, 20.206], [9.807, 9.853, 22.982], [8.232, 6.046, 21.165], [1.588, 0.492, 16.277], [6.304, 4.6, 22.977], [2.47, 7.179, 20.624], [8.076, 0.767, 21.235], [4.556, 7.082, 24.735], [2.804, 7.13, 22.782], [9.816, 7.133, 22.783], [3.549, 2.358, 16.758], [8.054, 5.715, 23.264], [5.149, 3.53, 14.806], [2.802, 4.603, 22.98], [8.055, 0.465, 23.269], [4.557, 9.524, 24.793], [8.054, 9.525, 24.794], [1.057, 9.529, 24.799], [1.724, 1.904, 17.806], [7.673, 7.528, 14.967], [10.44, 1.323, 18.637], [7.073, 9.521, 15.309], [6.702, 2.006, 13.116], [0.638, 10.468, 11.037], [0.306, 2.647, 11.231], [4.395, 9.643, 19.012], [5.979, 0.51, 18.963], [8.196, 8.61, 20.542], [9.112, 8.956, 16.961], [10.287, 3.547, 20.342], [10.269, 1.568, 13.636], [5.092, 5.592, 14.138], [4.805, 3.052, 20.436], [5.221, 2.873, 16.395], [2.494, 10.02, 15.018], [5.96, 1.225, 16.15], [8.713, 1.128, 16.37], [3.013, 8.508, 19.129], [0.78, 1.385, 12.215], [0.528, 3.519, 17.454], [9.476, 10.292, 14.798], [7.274, 10.269, 17.331], [2.719, 8.437, 15.552], [8.755, 6.435, 16.45], [6.659, 6.909, 13.166]]}, "structure_after_r2SCAN": {"cell_angstrom": [10.5, 10.5, 30.0], "elements": "Si Si Si O O Si O Si O O O O O Si O Si O Si O O O Si O O Si O O O O O Si Si Si O Si Si O Si O O O O Si O Si O O O O O Si Si O O O Si Si O O O Si O O Si O O O O O O O O O O Hf O Hf Hf Hf O O Hf O O O O O O Hf Hf O Hf Hf O O Hf Hf O O Hf Hf Hf O O O Hf O Hf O Hf Hf O O O O O Hf O O Hf O O O O O O O O O O Hf O O O O O Hf O O Hf O O O Hf Lu O O O O O Mo O O O O O Lu O Mo Mo O O O Mo O Lu Lu O O O", "tags": "01111111100001010101110111110010001100111110011111000000000100001001011121112222112112211221212212122121211122121112112211112121121122212122222111111111111111111111111111", "positions_angstrom": [[6.223, 4.49, 6.57], [7.576, 3.241, 9.089], [2.235, 4.73, 10.465], [3.158, 6.013, 10.091], [8.255, 10.265, 13.04], [10.208, 7.231, 12.694], [0.112, 7.892, 11.243], [2.365, 5.817, 13.233], [3.111, 5.229, 14.481], [4.187, 0.811, 5.919], [7.568, 8.087, 6.021], [6.368, 3.982, 8.098], [7.666, 4.291, 5.822], [7.548, 5.901, 12.056], [9.73, 7.758, 7.502], [3.667, 2.324, 11.238], [4.166, 2.169, 8.113], [7.332, 9.86, 11.774], [9.373, 4.705, 7.756], [1.045, 6.701, 13.423], [0.943, 4.857, 9.518], [1.122, 8.931, 10.507], [4.89, 8.663, 6.374], [1.941, 4.772, 12.05], [6.378, 3.045, 11.998], [7.11, 6.067, 10.482], [9.14, 6.035, 12.32], [7.52, 0.504, 10.643], [3.679, 10.112, 8.213], [10.27, 10.38, 7.23], [7.63, 0.389, 9.044], [9.988, 9.17, 8.244], [6.169, 7.696, 6.83], [6.127, 0.39, 8.395], [6.56, 7.544, 10.033], [3.626, 7.278, 11.0], [9.416, 6.224, 5.473], [9.2, 7.764, 5.967], [9.056, 3.651, 9.742], [3.619, 6.737, 12.55], [10.362, 6.918, 18.645], [4.199, 0.133, 14.427], [9.231, 7.407, 17.544], [8.571, 9.499, 8.921], [10.389, 3.931, 8.769], [7.533, 8.463, 10.957], [8.099, 1.812, 8.416], [6.692, 2.981, 10.422], [2.634, 8.541, 10.86], [9.517, 8.137, 13.821], [9.216, 4.729, 6.126], [3.746, 9.859, 6.593], [6.428, 7.874, 8.453], [5.076, 3.48, 5.964], [2.205, 9.547, 6.052], [0.645, 10.102, 5.896], [0.906, 2.618, 6.227], [0.977, 9.071, 8.864], [0.717, 1.18, 5.425], [5.065, 7.75, 10.569], [3.995, 2.358, 6.493], [5.842, 6.102, 6.532], [2.51, 2.918, 6.101], [4.596, 0.791, 8.876], [4.315, 1.062, 10.442], [0.59, 2.769, 7.847], [10.373, 3.712, 5.55], [5.849, 9.822, 12.431], [10.183, 8.895, 5.201], [4.743, 3.215, 12.039], [2.902, 3.285, 10.197], [6.947, 4.464, 12.575], [10.036, 4.532, 22.885], [9.104, 4.622, 18.21], [9.195, 2.653, 17.576], [6.312, 6.078, 15.77], [1.287, 0.396, 23.178], [6.536, 8.305, 24.275], [3.032, 3.058, 24.278], [6.536, 9.779, 22.886], [3.303, 0.601, 18.869], [10.034, 1.622, 20.494], [6.536, 1.806, 22.693], [1.369, 0.904, 21.036], [4.787, 0.491, 21.042], [4.784, 1.762, 24.65], [1.286, 1.767, 24.651], [2.62, 3.129, 19.261], [6.608, 1.583, 20.458], [10.036, 3.06, 24.278], [3.037, 9.782, 22.892], [0.648, 4.814, 18.986], [6.533, 3.057, 24.277], [4.484, 5.928, 20.993], [1.286, 7.015, 24.651], [10.039, 8.309, 24.28], [7.264, 5.303, 17.461], [3.036, 1.809, 22.692], [7.733, 7.354, 18.257], [4.786, 0.395, 23.177], [4.784, 5.643, 23.171], [4.403, 4.655, 19.406], [6.539, 7.055, 22.688], [5.233, 9.189, 17.405], [8.282, 1.762, 24.649], [10.051, 7.5, 20.714], [2.685, 5.713, 18.973], [3.214, 1.713, 20.614], [8.287, 7.012, 24.644], [1.285, 5.648, 23.175], [6.972, 7.138, 20.43], [1.282, 4.209, 24.704], [2.636, 1.705, 12.363], [8.181, 2.207, 19.224], [6.255, 5.603, 19.202], [4.784, 4.203, 24.699], [6.244, 0.304, 14.096], [1.253, 8.446, 20.852], [10.042, 1.811, 22.694], [3.037, 8.307, 24.278], [7.358, 3.352, 16.731], [1.089, 5.853, 20.919], [1.376, 9.882, 13.684], [5.188, 4.208, 17.535], [8.284, 4.204, 24.7], [5.512, 8.593, 20.156], [10.038, 9.781, 22.891], [8.452, 5.972, 21.063], [1.747, 0.385, 16.228], [6.535, 4.529, 22.886], [2.698, 7.115, 20.538], [8.301, 0.688, 21.14], [4.787, 7.01, 24.644], [3.035, 7.058, 22.691], [10.047, 7.061, 22.692], [3.73, 2.269, 16.668], [8.285, 5.644, 23.173], [5.308, 3.462, 14.741], [3.033, 4.531, 22.889], [8.286, 0.393, 23.178], [4.788, 9.452, 24.702], [8.284, 9.453, 24.703], [1.288, 9.457, 24.708], [1.921, 1.836, 17.733], [7.768, 7.442, 14.916], [10.637, 1.241, 18.555], [7.22, 9.441, 15.258], [6.764, 1.926, 13.048], [0.685, 10.4, 11.072], [0.288, 2.578, 11.302], [4.598, 9.585, 18.969], [6.196, 0.437, 18.904], [8.413, 8.526, 20.448], [9.336, 8.861, 16.821], [10.499, 3.477, 20.222], [10.422, 1.499, 13.744], [5.177, 5.513, 14.116], [5.02, 2.983, 20.362], [5.404, 2.8, 16.335], [2.632, 9.926, 14.958], [6.132, 1.139, 16.108], [8.868, 1.026, 16.339], [3.214, 8.462, 19.054], [0.827, 1.317, 12.26], [0.737, 3.433, 17.356], [9.622, 10.171, 14.805], [7.446, 10.161, 17.295], [2.892, 8.345, 15.484], [8.93, 6.339, 16.336], [6.733, 6.831, 13.11]]}, "run_times": ["melt and quench of 2 cells with the learned potential PET-MAD, 64 runs (170 atoms): 2,502 to 6,261 s each on 4 vCPUs (AMD EPYC, Intel Xeon).", "r²SCAN relaxation, 128 runs (170 atoms): 121 to 1,230 s each on 16 vCPUs (AMD EPYC, Intel Xeon).", "HSE06 single point, 4 runs (170 atoms): 420 to 879 s each on 16 vCPUs (AMD EPYC)."]}